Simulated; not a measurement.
{"formula": "YSc2SnC", "space_group": "P4/mmm", "property": "electric field gradients and quadrupole couplings", "method": {"name": "r²SCAN", "program": "dft", "known_error": "In our tests on 74 crystals, 83 quadrupole couplings of various elements lay typically 10% from the measured ones, and within 25% four times in five, though small ones can be far off."}, "notes": ["The gradients are for atoms at rest. Vzz is the tensor's principal value of largest size. A coupling is the size of eQVzz/h, for the isotope's tabulated quadrupole moment Q (Stone, IAEA, INDC(NDS)-0833, 2021).", "Spin–orbit coupling is left out, which can move the gradients at and beside Sn. In our tests it moved some heavy elements' by next to nothing, and Bi's in Bi₂Se₃ by over half."], "caution": "Some of these results are doubtful; see the notes after them.", "values": {"sites": {"Y": {"Vzz_1e21_V_per_m2": -20.6, "asymmetry": 0.0}, "Sc": {"Vzz_1e21_V_per_m2": -11.7, "asymmetry": 0.01, "Vzz_axis": "at right angles to c (towards a neighbouring C)", "isotope": "45Sc", "quadrupole_coupling_size_MHz": 62.1, "highest_NQR_line_MHz": 13.3}, "Sn": {"Vzz_1e21_V_per_m2": 6.67, "asymmetry": 0.0}, "C": {"Vzz_1e21_V_per_m2": 0.06, "asymmetry": 0.0}}}, "structure": {"cell": {"a": 4.565, "c": 4.841}, "sites": [["Y", "1a", 0, 0, 0], ["Sc", "2e", 0, 0.5, 0.5], ["Sn", "1c", 0.5, 0.5, 0], ["C", "1b", 0, 0, 0.5]], "relaxed_in": "r²SCAN", "starting_structure": "a calculated one from the Alexandria database"}, "ground_state": {"method": "r²SCAN", "program": "dft", "energy_above_hull_meV_per_atom": 26, "magnetic_order": "none"}, "notes_on_the_results": {"notes": ["Among the atoms of Sc, Vzz lies along 2 different directions.", "At Y, Sn and C, a coarser mesh of k-points may change the gradient by up to a quarter, or by 0.04 × 10²¹ V/m² where it is small."]}, "run_times": {"this_property": ["r²SCAN single point with electric field gradients, 2 runs (5 atoms): 15 s (1,764 k-points) and 30 s (3,920 k-points) on 4 vCPUs (AMD EPYC)."]}}